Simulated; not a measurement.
{"formula": "CsLiCN2", "space_group": "P2/c", "property": "point defect", "of": {"defect": "Zn on Li's site"}, "method": {"name": "r²SCAN supercell at one k-point, searched from several starting structures in PBEsol, corrected for its size, and set against HSE06's band edges", "program": "VASP 6.6.1, with our DFT code for the band edges and the permittivity, and pydefect 0.10.1 for the correction"}, "notes": ["Charges from +1 to −1 were calculated, in a supercell of 60 atoms whose images lie 10.2 Å apart. There, at one mean-value k-point, away from Γ, VASP relaxed twelve defect structures with PBEsol, and then, with r²SCAN, the best at each charge that the defect held. A relaxation stops, often at its first step in the second functional, once it is predicted to gain under 4 meV more in the first or 8 meV in the second, and that gain is counted. One that runs out of steps may have up to 50 meV left. The size correction (after Kumagai and Oba) uses a static permittivity of 9 to 49 by axis.", "The remaining notes are on the crystal's structure and ground state.", "The gap in r²SCAN is typically 20 to 30% too narrow, by our tests."], "caution": "Some of these results are doubtful; see the notes after them.", "structure": {"cell": {"a": 6.224, "b": 4.709, "c": 5.969, "beta": 112.86}, "sites": [["Cs", "2e", 0, 0.2414, 0.25], ["Li", "2f", 0.5, 0.9938, 0.25], ["C", "2b", 0.5, 0.5, 0], ["N", "4g", 0.377, 0.2849, 0.9515]], "relaxed_in": "r²SCAN", "starting_structure": "a calculated one from the Alexandria database"}, "values": {"host_band_gap_eV": 4.01, "stable_charges": null, "transition_levels": [{"charges": "+1/0", "above_valence_band_eV": null, "below_conduction_band_eV": null}, {"charges": "0/-1", "above_valence_band_eV": null, "below_conduction_band_eV": null}], "formation_energy_with_fermi_level_at_valence_band_top_eV": {"+1": -1.0, "0": null, "-1": 5.5}, "formation_energy_with_fermi_level_in_mid_gap_eV": null, "growth_for_these_energies": {"favours_the_defect": "most", "chemical_potentials_from_elements_at_0_K_eV": {"Zn": -0.02, "Li": -0.86}, "in_equilibrium_with": ["the phases into which the crystal would decompose, in its place", "N₂ gas at 1000 K and 1 bar", "solid Cs₂CN₂ from the Materials Project", "solid Li₂CN₂ from the Materials Project", "solid CsC₈ from the Materials Project", "solid CsZn₁₃ (structure by analogy)"]}, "unpaired_electrons": {"+1": 0, "0": 1, "-1": 0}}, "ground_state": {"method": "r²SCAN", "program": "our DFT code", "energy_above_hull_meV_per_atom": 51, "magnetic_order": "none"}, "notes_on_the_results": {"notes": ["Aligned by the mean electrostatic potential, HSE06's valence-band top lies 0.50 eV below r²SCAN's, and its conduction-band bottom 0.13 eV above r²SCAN's, whose gap is 3.38 eV with the supercell's settings. Unless it is said below, a deep level stays put while those edges move, so its depth changes by that edge's shift.", "The charges' crossing (+1/−1) lies 3.25 eV above the valence-band top.", "At a charge of +1, it has 4 N at 2.06 Å, where Li had 4 N at 2.11 to 2.14 Å. At a charge of −1, it has 4 N at 2.37 to 2.89 Å and 1 C at 2.72 Å, where Li had 4 N at 2.11 to 2.14 Å and 1 C at 2.76 Å, and lies 0.8 Å off the site, and 2 N atoms have moved 0.8 to 1.0 Å off their sites. At a charge of 0 the defect has the localised electron. 45% of its orbital is on one Zn, with 14% in all on two N and 13% in all on two Cs nearby. The Zn's 4 bonds to N, of 2.06 Å, lengthen by between 0.11 and 0.23 Å. The Zn moves 0.46 Å relative to those neighbours.", "These energies put the crystal 51 meV per atom above its competing phases of other formulas, so it is taken as level with them, which narrows the chemical potentials' range or fixes them.", "The following capture's numbers are only for information, and aren't settled, since the energy of one of its two charges isn't. At a charge of 0 the defect can capture a hole from the valence-band top, which frees 2.85 eV. The atoms then move, by 6.6 amu^½ Å in mass-weighted distance, and give 1.53 eV to phonons, so the emission peaks at 1.32 eV. Of that relaxation, 0.42 eV is the correction for the cell's size, mostly for the ions' polarisation beyond it. The motion and its forces are only those within the cell. By the forces that set off that motion, the phonons' mean energy is 51 meV, and so the Huang–Rhys factor is 30. That makes the band 0.66 eV wide at half its height in the cold, and 0.76 eV at 300 K. The two states' parabolas cross 0.28 eV up, which is the classical barrier to capture without light. Any error in HSE06's gap passes into these energies.", "At a charge of 0 the electron is loosely trapped. In our tests such ones came out up to 1.1 eV deeper than in HSE06, so that charge's energy and levels aren't settled. That charge may be the lowest in mid-gap, so the energy there isn't settled.", "These numbers aren't settled, and are only for information. The charges that came out stable are +1, 0 and −1. With the Fermi level at the valence-band top, the formation energy came out at 1.85 eV at a charge of 0. A localised carrier's energy is from an orbital of the distorted cell without it, and moves with its band edge from r²SCAN to HSE06. Counted from the valence-band top, the runs put the level (+1/0) at 2.85 eV and the level (0/−1) at 3.66 eV. In mid-gap the formation energy came out at 1.01 eV.", "N₂ is taken as no richer than at 1000 K and 1 bar, and all else is at 0 K. With the Fermi level less than 1.00 eV above the valence-band top its energy is below zero, so it would form until it had pushed the Fermi level back. No growth is in equilibrium with so unstable a crystal. Its own atoms' chemical potentials are on average 0.05 eV higher than those that are used, and one element's may be many times that, which would shift the formation energies, but not the levels.", "Only the nearest neighbours are listed, so longer bonds may be left out. HSE06 often makes so wide a gap too narrow, by a few tenths of an eV or, in the widest, by over 2 eV, so levels may lie further from one edge or both than is given, and one just inside the true gap may be missed. The edges' error also passes into the formation energies of charged states, and of those with a shallow or localised carrier."], "on_the_method": {"known_error": "Twenty donors' levels were 0.15 eV from measured ones on average, but the seven deeper than 0.1 eV were 0.4 off and the worst 1.4; formation energies were 0.5 eV off for Schottky and Frenkel pairs, nearly all in halides, and a like calculation of neutral oxygen vacancies was 0.8 eV off."}}, "run_times": {"this_property": ["Our DFT code, r²SCAN single point (10 atoms, 60 k-points): 9 s on 4 vCPUs (Intel Xeon).", "Our DFT code, HSE06 single point with band energies (10 atoms, 36 k-points, bands at 5 k-points): 46 s on 16 vCPUs (Intel Xeon).", "Our DFT code, r²SCAN single point with band energies (10 atoms, 126 k-points, bands at 4 k-points): 10 s on 4 vCPUs (Intel Xeon).", "Our DFT code, r²SCAN DFPT Γ-point phonons, permittivity and Born charges with their ground state (10 atoms, 60 k-points, further k-points of its own for the field's response): 19 s on 16 vCPUs (Intel Xeon).", "pydefect, finite-size charge corrections, 17 runs: 2 to 4 s each on 4 vCPUs (AMD EPYC), summing to 50 s.", "Its runs, timed or not, include those on the perfect crystal, and any on an element, but not those behind its hull of competing phases."]}}